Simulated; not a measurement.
{"formula": "La3Ir0.75Nb0.25O7", "space_group": "Cmcm", "property": "random alloy", "of": {"alloy": "La3Ir1-xNbxO7", "x": 0.25}, "method": {"name": "r²SCAN on a special quasirandom cell of 88 atoms, at 0 K and without the entropy of mixing; the gap is HSE06's without spin–orbit coupling, from that cell's highest filled level to its lowest empty one", "program": "The DFT code, and icet 4.0 for the arrangement", "known_error": "In our one test on a magnet of a 4d or 5d metal HSE06's gap was about 2 eV wider than the measured one, and in 44 magnetic insulators of 3d metals it missed by 0.7 eV on average."}, "notes": ["The gap is that of one small arrangement, whose outermost levels may lie on a few atoms, so it can differ in a larger cell.", "In our tests two codes' mixing energies differed by up to 1.3 meV per atom, which here would be 0.08 eV in the interaction parameter.", "Without a U, r²SCAN's gap in a compound with moments on an open d shell can be several times too narrow, or missing.", "HSE06 can hold up the moments of an open d shell, and open a false gap in a compound that is really a metal, or make a real gap far too wide.", "r²SCAN can choose the wrong magnetic order for an end member, or give one to a crystal that really has none.", "Spin–orbit coupling is left out, though it is strong on Ir, and can change or remove the moments, and with them the order and any gap.", "The cell holds only 2 Nb atoms, so it is a rough stand-in for a random alloy.", "The distances are means over each shared site's 6 nearest atoms.", "The formation energy is relative to double hcp La, fcc Ir, bcc Nb and O₂ molecules."], "values": {"band_gap_eV": 1.75, "mixing_energy_meV_per_atom": -1.9, "interaction_parameter_eV_per_shared_site": -0.112, "formation_energy_eV_per_atom": -3.041, "net_spin_moment_μB_per_atom": 0.0, "mean_sizes_of_spin_moments_in_atomic_spheres_μB": {"Ir": 0.79, "O": 0.06}, "density_g_per_cm3": 7.15, "volume_Å3_per_atom": 14.69, "volume_above_vegards_law_percent": 0.5, "mean_nearest_neighbour_distances_Å": {"Ir–O": 1.99, "Nb–O": 2.0}}, "structure": {"cell": {"a": 11.193, "b": 7.539, "c": 7.659}, "sites": [["La", "4a", 0, 0, 0], ["La", "8g", 0.2222, 0.3105, 0.25], [{"Ir": 0.75, "Nb": 0.25}, "4b", 0, 0.5, 0], ["O", "4c", 0, 0.4177, 0.25], ["O", "8g", 0.1311, 0.0297, 0.25], ["O", "16h", 0.1247, 0.3203, 0.5401]], "relaxed_in": "r²SCAN", "starting_structure": "one between the relaxed La3IrO7 and La3NbO7, both begun in the structure of La3IrO7, which is a calculated one from the Materials Project"}, "ground_state": {"method": "r²SCAN", "program": "dft", "energy_above_hull_meV_per_atom": 0}, "notes_on_the_results": {"notes": ["By a learned potential, La3IrO7 would distort in this structure and gain 2 meV per atom. Its energy and volume leave that out, while the alloy's cell was free to distort, so the mixing energy may be too low, and the departure from Vegard's law may be the distortion's.", "By a learned potential, La3NbO7 would distort in this structure and gain 4 meV per atom. Its energy and volume leave that out, while the alloy's cell was free to distort, so the mixing energy may be too low, and the departure from Vegard's law may be the distortion's.", "The cell's spins were started in the antiferromagnetic order that was found for La3IrO7. No other start was tried, so a lower state may exist, and a real alloy's spins may be disordered. The mixing energy is taken from each end member's own lowest state, which for La3NbO7 has no moments.", "The structure is the supercell's average, in La3IrO7's symmetry, and the atoms lie up to 0.32 Å from its sites. A learned potential took the relaxation's first steps, and DFT finished it."]}, "run_times": {"this_property": ["r²SCAN single point, 2 runs (22 atoms): 17 s (96 k-points, light settings) and 27 s (36 k-points, spin-polarised) on 4 vCPUs (AMD EPYC).", "r²SCAN single point, 16 runs (spin-polarised): from 9 s (22 atoms, 96 k-points, light settings) to 61 s (44 atoms, 160 k-points) on 16 vCPUs (AMD EPYC), summing to 6.2 min.", "r²SCAN relaxation, 2 runs (spin-polarised): 24 s (44 atoms, 36 k-points, 4 steps) and 33 s (22 atoms, 128 k-points, 8 steps) on 16 vCPUs (AMD EPYC).", "r²SCAN single point with band energies, 3 runs (44 atoms, 160 k-points, spin-polarised): from 72 s (bands at 17 k-points) to 2.2 min (bands at 65 k-points) on 16 vCPUs, summing to 5.0 min.", "r²SCAN single point with band energies (44 atoms, 24 k-points, bands at 12 k-points, spin-polarised): 88 s on 4 vCPUs (Intel Xeon Platinum 8488C).", "r²SCAN+SOC single point with band energies (44 atoms, 24 k-points, bands at 12 k-points): 11 min on 16 vCPUs (AMD EPYC).", "The learned potential PET-MAD, first guess at the structure, which DFT may not use (22 atoms): 14 s on 4 vCPUs (Intel Xeon).", "r²SCAN single point, 3 runs (22 atoms): from 24 s (128 k-points) to 27 s (36 k-points, spin-polarised) on 4 vCPUs (Intel Xeon), summing to 77 s.", "r²SCAN single point (88 atoms, 45 k-points, spin-polarised): 7.7 min on 16 vCPUs (Intel Xeon).", "r²SCAN relaxation, 2 runs: 8 s (22 atoms, 36 k-points, 5 steps) and 5.9 min (88 atoms, 18 k-points, spin-polarised, 6 steps) on 16 vCPUs (Intel Xeon).", "r²SCAN relaxation (22 atoms, 16 k-points, 5 steps): 14 s on 4 vCPUs (Intel Xeon).", "r²SCAN single point with band energies, 4 runs: from 12 s (22 atoms, 36 k-points, bands at 26 k-points) to 22 min (88 atoms, 45 k-points, bands at 86 k-points, spin-polarised) on 16 vCPUs (Intel Xeon), summing to 36 min.", "The learned potential PET-OMat, relaxations of the shaken end members, with the choice of their supercell (88 atoms): 1.9 min on 4 vCPUs (AMD EPYC).", "icet and the learned potential PET-OMat, search for a special quasirandom structure, and its relaxation to start DFT from (88 atoms): 1.7 min on 4 vCPUs (AMD EPYC).", "r²SCAN relaxation, unconverged (88 atoms, 18 k-points, spin-polarised, 6 steps): 12 min on 16 vCPUs (Intel Xeon).", "HSE06 single point with band energies (88 atoms, 6 k-points, bands at 3 k-points, spin-polarised): 4.5 min on 32 vCPUs (AMD EPYC).", "Together these used 25 vCPU-hours.", "Of these, the runs added for a random alloy's supercell (methods run: r²SCAN, a learned potential, HSE06) used 22 vCPU-hours.", "A calculation may also rest on runs that weren't added for it.", "Its runs, timed or not, include those on its pure end members."]}}